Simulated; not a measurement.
{"formula": "Ba2TaWO6", "space_group": "Fm-3m", "property": "phonon spectrum", "method": {"name": "harmonic phonons by finite displacements in r²SCAN+U", "program": "The DFT code for the forces and phonopy 4.13 for the interpolation, with our own scripts for the force constants and sums", "known_error": "In our tests of r²SCAN on magnetic insulators, mostly with a U, the highest optical frequency at Γ, without any longitudinal shift, was typically 1% from the measured one and at worst 35% (17 crystals), and the entropy, which lacks the spins' part, up to 22% too low (4)."}, "notes": ["The force constants are from frozen waves at 4 distinct wavevectors, on a superlattice that is at least 11 Å across.", "Its magnetic state has less symmetry than its space group, as has any distortion that comes with it, which can split modes, and where it makes two kinds of one named point, the softer is listed.", "The LO–TO splitting is from Born charges and ε∞ found by perturbation theory with PBEsol+U, on the crystal as relaxed in PBEsol+U, with a U of 6.2 eV on W, so the longitudinal modes and the highest frequency are less sure than the rest.", "The sums over the modes are given whether or not the crystal survives to each temperature, and leave out anharmonicity, thermal expansion and the spins' part.", "An instability between the calculated wavevectors could be missed, as could a weak one to a uniform strain.", "The Debye temperature is that of a Debye spectrum with the same mean frequency, and can lie far from the usual one, which rests on the sound waves.", "The dispersion's lines are in the reciprocal axes of the conventional cell, and run from Γ up to the wave that doubles the primitive cell. A point with * is interpolated, which is least sure for the lowest branches, and can make a real mode imaginary. At ζ = 0 the longitudinal modes have their shift for that direction. The moments make some equivalent directions unlike. Each line is only one of those, and its indices don't say which.", "The values leave out spin–orbit coupling.", "The remaining notes are on the crystal's structure and ground state.", "The gap in r²SCAN+U may be too narrow, but a U on Mo or W can also open a gap in a crystal that is really a metal.", "The magnetic orders were compared without spin–orbit coupling, which is strong on W, and can change which is lowest.", "r²SCAN+U can choose the wrong magnetic order, or give one to a crystal that really has none."], "caution": "The crystal's structure or ground state is in some doubt; see the notes after the results.", "values": {"has_imaginary_modes": false, "highest_frequency_cm-1": 802, "optical_frequencies_at_gamma_cm-1": [115, 115, 115, 118, 118, 119, 120, 125, 125, 219, 219, 219, 285, 285, 295, 312, 312, 316, 378, 382, 382, 543, 543, 547, 643, 652, 789], "frequencies_at_zone_boundary_cm-1": {"L": [86, 87, 95, 95, 95, 112, 150, 151, 155, 155, 168, 176, 214, 233, 248, 254, 277, 278, 314, 318, 383, 387, 402, 423, 597, 604, 605, 609, 721, 776], "X": [90, 92, 93, 93, 93, 111, 112, 135, 145, 146, 179, 201, 202, 211, 224, 309, 314, 315, 332, 340, 347, 348, 415, 419, 534, 538, 542, 655, 729, 784]}, "dispersion_cm-1": {"(ζ, 0, 0)": {"ζ = 0": [0, 0, 0, 115, 115, 115, 118, 119, 120, 125, 125, 135, 219, 219, 219, 285, 287, 295, 312, 316, 378, 382, 382, 399, 543, 547, 643, 652, 690, 789], "ζ = 1/2*": [56, 57, 103, 105, 106, 106, 114, 115, 135, 151, 173, 176, 178, 225, 229, 281, 287, 298, 316, 317, 376, 383, 401, 407, 540, 544, 598, 653, 715, 780], "ζ = 1": [90, 92, 93, 93, 93, 111, 112, 135, 145, 146, 179, 201, 202, 211, 224, 309, 314, 315, 332, 340, 347, 348, 415, 419, 534, 538, 542, 655, 729, 784]}, "(ζ, ζ, 0)": {"ζ = 0": [0, 0, 0, 115, 115, 115, 118, 119, 120, 125, 125, 135, 219, 219, 219, 285, 287, 295, 312, 316, 378, 382, 382, 399, 543, 547, 643, 652, 690, 789], "ζ = 1/2*": [74, 74, 92, 103, 105, 114, 121, 145, 148, 151, 171, 179, 190, 231, 237, 261, 279, 306, 316, 326, 371, 383, 411, 415, 541, 580, 590, 622, 714, 768], "ζ = 1": [91, 92, 92, 92, 92, 111, 111, 134, 139, 147, 179, 201, 201, 224, 224, 304, 304, 316, 339, 339, 348, 348, 416, 417, 537, 537, 537, 648, 728, 789]}, "(ζ, ζ, ζ)": {"ζ = 0": [0, 0, 0, 115, 115, 115, 118, 119, 120, 125, 125, 135, 219, 219, 220, 285, 286, 295, 312, 315, 378, 382, 382, 400, 543, 546, 643, 652, 692, 789], "ζ = 1/4*": [57, 57, 95, 103, 108, 109, 129, 129, 130, 150, 153, 161, 210, 223, 224, 271, 290, 290, 314, 315, 381, 385, 391, 413, 559, 563, 634, 642, 703, 785], "ζ = 1/2": [86, 87, 95, 95, 95, 112, 150, 151, 155, 155, 168, 176, 214, 233, 248, 254, 277, 278, 314, 318, 383, 387, 402, 423, 597, 604, 605, 609, 721, 776]}}, "density_of_states": {"bin_width_cm-1": 50, "percent_of_modes": [0, 13, 16, 12, 9, 7, 9, 7, 6, 0, 2, 6, 4, 1, 3, 3, 0]}, "mean_frequency_cm-1": 303, "mean_frequency_by_element_cm-1": {"Ba": 108, "Ta": 187, "W": 174, "O": 408}, "debye_temperature_of_the_mean_frequency_K": 580, "widest_gap_cm-1": 111, "branch_groups": [{"branches": 24, "range_cm-1": [0, 423], "kinetic_energy_percent": {"O": 50, "Ba": 25, "Ta": 12, "W": 12}}, {"branches": 4, "range_cm-1": [534, 661], "kinetic_energy_percent": {"O": 98}}, {"branches": 1, "range_cm-1": [690, 740], "kinetic_energy_percent": {"O": 97}}, {"branches": 1, "range_cm-1": [768, 802], "kinetic_energy_percent": {"O": 100}}], "zero_point_energy_meV_per_atom": 56.3, "vibrational_free_energy_meV_per_atom": {"50 K": 56, "100 K": 54, "200 K": 42, "298 K": 21, "600 K": -80, "1000 K": -271}, "vibrational_entropy_J_per_K_mol_atoms": {"50 K": 1.9, "100 K": 6.8, "200 K": 16.3, "298 K": 23.8, "600 K": 39.3, "1000 K": 51.6}, "isochoric_heat_capacity_J_per_K_mol_atoms": {"50 K": 4.3, "100 K": 10.3, "200 K": 17.1, "298 K": 20.3, "600 K": 23.5, "1000 K": 24.4}, "isochoric_specific_heat_at_298_K_J_per_g_K": 0.276, "mean_on_site_force_constant_N_per_m": {"Ba": 105, "Ta": 490, "W": 393, "O": 189}, "rms_displacement_along_one_axis_at_298_K_Å": {"Ba": 0.076, "Ta": 0.05, "W": 0.048, "O": 0.081}, "rms_displacement_along_one_axis_at_0_K_Å": {"Ba": 0.035, "Ta": 0.025, "W": 0.025, "O": 0.057}}, "structure": {"cell": {"a": 8.229}, "sites": [["Ba", "8c", 0.25, 0.25, 0.25], ["Ta", "4a", 0, 0, 0], ["W", "4b", 0.5, 0.5, 0.5], ["O", "24e", 0.2424, 0, 0]], "relaxed_in": "r²SCAN+U (U = 3 eV on W)", "starting_structure": "a calculated one from the Alexandria database"}, "ground_state": {"method": "r²SCAN+U", "program": "dft", "energy_above_hull_meV_per_atom": 33, "magnetic_order": "antiferromagnetic"}, "notes_on_the_results": {"notes": ["The optical frequencies at Γ are without the shift of the longitudinal modes, which takes none above the highest.", "The zone's boundary is listed only where a wave doubles the cell. The softest mode there has 78% of its kinetic energy on Ba and 19% on Ta, and moves the atoms mostly across the wavevector. Ba moves furthest.", "The forces are those of its calculated antiferromagnetic order at 0 K.", "The remaining notes are on the crystal's structure and ground state.", "The lowest calculated mixture of competing phases rests on the fitted energy of W, with which that metal's compounds are usually off by 0.1 eV for each of its atoms, and seldom by over 0.3. Alloys and other metal-rich compounds of W are left out in r²SCAN+U, and one of them might lower the mixture."]}, "run_times": {"this_property": ["r²SCAN+U single point (20 atoms, 108 k-points, spin-polarised): 29 s on 4 vCPUs (AMD EPYC).", "r²SCAN+U single point, 29 runs (spin-polarised): from 17 s (20 atoms, 108 k-points) to 54 s (40 atoms, 54 k-points) on 16 vCPUs (AMD EPYC), summing to 16 min.", "PBEsol+U single point, 2 runs (20 atoms, spin-polarised): 13 s (36 k-points) and 24 s (150 k-points) on 4 vCPUs (AMD EPYC).", "PBEsol+U relaxation (20 atoms, 36 k-points, spin-polarised, 5 steps): 26 s on 4 vCPUs (AMD EPYC).", "PBEsol+U single point with band energies, 3 runs (20 atoms, 150 k-points, spin-polarised): from 9 s (bands at 18 k-points) to 20 s (bands at 66 k-points) on 16 vCPUs (AMD EPYC), summing to 40 s.", "PBEsol+U DFPT permittivity and Born charges with their ground state (20 atoms, 64 k-points, further k-points of its own for the field's response, spin-polarised): 30 s on 16 vCPUs (AMD EPYC).", "phonopy, phonon spectrum and thermal properties from given force constants (10 atoms): 4 s on 4 vCPUs (Intel Xeon).", "phonopy, phonon density of states from given force constants (10 atoms): 2 s on 4 vCPUs (Intel Xeon).", "phonopy, phonon dispersion from given force constants (10 atoms): 2 s on 4 vCPUs (Intel Xeon).", "Together these used 4.6 vCPU-hours."]}}